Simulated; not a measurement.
{"formula": "Nb5Al3", "space_group": "I4/mcm", "property": "relaxed structure and formation energy", "method": {"name": "r²SCAN", "program": "dft", "known_error": "On alloys and other crystals with few anions or none in our tests, it missed measured formation enthalpies by 0.05 eV per atom and volumes by 1.5% on average. Its competing phases and elements may have used any of our builds. Put on one zero, their energies agreed within 0.13 meV per atom in nine of ten, but about one magnetic run in fifty ended in another state."}, "notes": ["A learned potential took the relaxation's first steps, and DFT finished it. No distortion of lower symmetry was looked for, except any that an order of spins or orbitals brings, so the crystal may be unstable against one.", "The hull is built from a list of measured and predicted phases of these elements, in the same method. Most of those were relaxed by a learned potential and then loosely by DFT, which in a few left the potential's cell as it was.", "In our tests the cohesive energies of 22 transition metals missed by 0.4 eV per atom on average, and a compound carries its elements' errors in proportion.", "The states at the Fermi level are averaged over about 0.1 eV.", "A label such as Nb1 counts that element's sites, in the structure's order.", "The formation energy is relative to bcc Nb and fcc Al.", "Our list of phases has no other structure of this formula, so none was compared."], "values": {"formation_energy_eV_per_atom": -0.314, "energy_above_hull_meV_per_atom": 48, "cohesive_energy_eV_per_atom": 5.68, "band_gap_eV": 0.0, "states_at_fermi_level_per_eV_per_atom": 0.55, "unenhanced_sommerfeld_coefficient_mJ_per_K2_per_mol_of_atoms": 1.29, "density_g_per_cm3": 6.58, "volume_Å3_per_atom": 17.2, "magnetic_order": "none", "dimensions_of_bonding": 3, "is_polar": false, "nearest_neighbours_Å": {"Al–Al": 2.53, "Nb–Nb": 2.53, "Nb–Al": 2.75}, "neighbours": {"Nb1": "10 Nb (2 at 2.53 and 8 at 3.27 Å) and 4 Al at 2.76 Å", "Nb2": "6 Al at 2.75 to 2.95 Å and 9 Nb at 2.98 to 3.45 Å", "Al1": "2 Al at 2.53 Å and 8 Nb at 2.75 Å", "Al2": "10 Nb (4 at 2.76, 2 at 2.78 and 4 at 2.95 Å)"}, "lowest_mixture_of_other_formulas": [{"formula": "Nb2Al", "space_group": "P4_2/mnm", "share_of_atoms": 0.9, "formation_energy_eV_per_atom": -0.349, "structure_is_from": "the Materials Project"}, {"formula": "NbAl3", "space_group": "I4/mmm", "share_of_atoms": 0.1, "formation_energy_eV_per_atom": -0.481, "structure_is_from": "the Materials Project"}], "energy_above_that_mixture_meV_per_atom": 48}, "structure": {"cell": {"a": 10.429, "c": 5.061}, "sites": [["Nb", "4b", 0, 0.5, 0.25], ["Nb", "16k", 0.0751, 0.2212, 0], ["Al", "4a", 0, 0, 0.25], ["Al", "8h", 0.1661, 0.6661, 0]], "relaxed_in": "r²SCAN", "before_relaxation": {"source": "a calculated one, made by putting other elements into a structure from the Materials Project or the Crystallography Open Database and relaxing it with the learned potential PET-OMat", "space_group": "I4/mcm", "cell": {"a": 10.43, "c": 5.131}, "sites": [["Nb", "4b", 0, 0.5, 0.25], ["Nb", "16k", 0.0751, 0.2217, 0], ["Al", "4a", 0, 0, 0.25], ["Al", "8h", 0.1665, 0.6665, 0]]}}, "notes_on_the_results": {"notes": ["The relaxed crystal is itself among the listed phases, one built by analogy.", "No lower state came from starting with parallel or opposed spins."]}, "run_times": {"relaxation_and_ground_state": ["The learned potential PET-MAD, first guess at the structure, which DFT may not use (16 atoms): 10 s on 4 vCPUs (Intel Xeon).", "r²SCAN single point, 6 runs (16 atoms): from 10 s (160 k-points, light settings) to 21 s (160 k-points, spin-polarised, light settings) on 4 vCPUs (AMD EPYC), summing to 1.7 min.", "r²SCAN single point, 5 runs (spin-polarised, light settings): from 6 s (16 atoms, 160 k-points) to 16 s (32 atoms, 80 k-points) on 16 vCPUs (AMD EPYC), summing to 50 s.", "r²SCAN relaxation (16 atoms, 160 k-points, 7 steps): 10 s on 16 vCPUs (AMD EPYC).", "r²SCAN single point with band energies (16 atoms, 160 k-points, bands at 129 k-points): 24 s on 16 vCPUs (Intel Xeon).", "Together these used 30 vCPU-minutes."]}}